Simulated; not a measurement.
{"formula": "Na3LiTh2Te6", "space_group": "C2/m", "property": "electric field gradients and quadrupole couplings", "method": {"name": "r²SCAN+rVV10", "program": "dft", "known_error": "In our tests on 74 crystals, 83 quadrupole couplings of various elements lay typically 10% from the measured ones, and within 25% four times in five, though small ones can be far off."}, "notes": ["The gradients are for atoms at rest. Vzz is the tensor's principal value of largest size. A coupling is the size of eQVzz/h, for the isotope's tabulated quadrupole moment Q (Stone, IAEA, INDC(NDS)-0833, 2021). A site's number counts its element's sites in the structure's order.", "Spin–orbit coupling is left out, which can move the gradients at and beside Th and Te. In our tests it moved some heavy elements' by next to nothing, and Bi's in Bi₂Se₃ by over half.", "We haven't compared a gradient at Th with measurement, so the known error doesn't cover it.", "The remaining notes are on the crystal's structure and ground state.", "The gap in r²SCAN+rVV10 is typically 20 to 30% too narrow, by our tests.", "With spin–orbit coupling a gap in r²SCAN+rVV10 is usually too narrow, so it needn't be nearer the real one than the gap without."], "caution": "Some of these results are doubtful; see the notes after them.", "values": {"sites": {"Na1": {"Vzz_1e21_V_per_m2": -0.24, "asymmetry": 0.08, "Vzz_axis": "towards a neighbouring Te", "isotope": "23Na", "quadrupole_coupling_size_MHz": 0.615, "highest_NQR_line_MHz": 0.308}, "Na2": {"Vzz_1e21_V_per_m2": 0.12, "asymmetry": 0.76, "Vzz_axis": "towards a neighbouring Te", "isotope": "23Na", "quadrupole_coupling_size_MHz": 0.301, "highest_NQR_line_MHz": 0.164}, "Li": {"Vzz_1e21_V_per_m2": 0.007, "asymmetry": 0.39, "isotope": "7Li", "quadrupole_coupling_size_MHz": 0.0063, "highest_NQR_line_MHz": 0.0032}, "Th": {"Vzz_1e21_V_per_m2": 3.11, "asymmetry": 0.07, "isotope": "229Th", "quadrupole_coupling_size_MHz": 234, "highest_NQR_line_MHz": 70.2}, "Te1": {"Vzz_1e21_V_per_m2": -1.76, "asymmetry": 0.67}, "Te2": {"Vzz_1e21_V_per_m2": 1.81, "asymmetry": 0.91}}}, "structure": {"cell": {"a": 7.774, "b": 13.458, "c": 7.817, "beta": 109.37}, "sites": [["Na", "2a", 0, 0, 0], ["Na", "4g", 0, 0.3335, 0], ["Li", "2d", 0, 0.5, 0.5], ["Th", "4h", 0, 0.1668, 0.5], ["Te", "4i", 0.2445, 0, 0.7397], ["Te", "8j", 0.2467, 0.3327, 0.738]], "relaxed_in": "r²SCAN+rVV10", "starting_structure": "a calculated one from the Alexandria database"}, "ground_state": {"method": "r²SCAN+rVV10", "program": "dft", "energy_above_hull_meV_per_atom": 6, "magnetic_order": "none"}, "notes_on_the_results": {"notes": ["Where the asymmetry is near 1, Vzz's sign and axis say little."]}, "run_times": {"this_property": ["r²SCAN+rVV10 single point with electric field gradients (12 atoms, 96 k-points): 15 s on 16 vCPUs (Intel Xeon)."]}}